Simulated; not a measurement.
{"formula": "Cs3Sn2Br4Cl3", "space_group": "Immm", "property": "orbital make-up of the electronic states", "method": {"name": "r²SCAN+rVV10, with Löwdin's projections of the states", "program": "our DFT code", "known_error": "In our tests on 61 crystals, our DFT code and VASP agreed within 0.05 eV on a centre and 1 point on a share nine times in ten, but another choice of orbitals often changes a share by 10 to 60% of itself, and typically moves a centre by 0.1 eV, or by 0.3 for an early metal's d and 0.7 for a metal's p."}, "notes": ["Our DFT code projects the states on free atoms' orbitals, made orthogonal by Löwdin's method, and our own script averages over energy, so counts and shares are approximate.", "A shell's centre is the mean energy of the middle 80% of its filled states, over all its element's atoms, and its marks are the means around their 10% and 90% points. Its count includes its share of the bonds, so a formally empty shell has one too.", "Energies are from the valence-band top, and states are counted down to −17 eV. A shell may have gaps between its marks, so its centre is a mean and needn't be a level. Weight in a distant band can pull a mark far out, and the centre too.", "The shares of the highest filled and the lowest empty state are means over any states that are degenerate with them. Those within 0.3 eV can differ, since a flatter band nearby can outweigh that state.", "The rest of the states lies in shells that aren't named, such as most elements' outer s, or in no orbital, as between the atoms. Most metals' empty p shells aren't projected on, so their neighbours' counts and shares take in part of that weight.", "The empty d shell of Cs isn't projected on, so the other atoms' shares take in part of that weight.", "These states are calculated without spin–orbit coupling, which would split Br 4p, Cs 5p and Sn 5p.", "The remaining notes are on the crystal's structure and ground state.", "With spin–orbit coupling a gap in r²SCAN+rVV10 is usually too narrow, so it needn't be nearer the real one than the gap without."], "caution": "The crystal's structure or ground state is in some doubt; see the notes after the results.", "values": {"filled_shells": {"Cs 5p": {"electrons_per_atom": 6.0, "centre_eV": -9.05, "lower_mark_eV": -9.1, "upper_mark_eV": -9.0}, "Sn 5s": {"electrons_per_atom": 1.9, "centre_eV": -5.98, "lower_mark_eV": -9.6, "upper_mark_eV": -1.2}, "Sn 5p": {"electrons_per_atom": 1.5, "centre_eV": null, "lower_mark_eV": null, "upper_mark_eV": -2.6}, "Br 4p": {"electrons_per_atom": 5.6, "centre_eV": -3.39, "lower_mark_eV": -5.1, "upper_mark_eV": -2.6}, "Cl 3p": {"electrons_per_atom": 5.6, "centre_eV": -3.98, "lower_mark_eV": -5.8, "upper_mark_eV": -3.0}}, "shares_within_0.3_eV_of_the_valence_band_top_percent": {"Sn 5s": 38, "Br 4p": 32, "Cl 3p": 20, "Sn 5p": 8, "the rest": 3}, "shares_within_0.3_eV_of_the_conduction_band_bottom_percent": {"Sn 5p": 82, "Br 4p": 3, "Cl 3p": 1, "the rest": 14}, "shares_of_the_highest_filled_state_percent": {"Sn 5s": 41, "Br 4p": 34, "Cl 3p": 21, "Sn 5p": 2, "the rest": 2}, "shares_of_the_lowest_empty_state_percent": {"Sn 5p": 84, "Br 4p": 2, "the rest": 14}}, "structure": {"cell": {"a": 5.521, "b": 5.759, "c": 28.812}, "sites": [["Cs", "2a", 0, 0, 0], ["Cs", "4i", 0, 0, 0.1785], ["Sn", "4i", 0, 0, 0.4031], ["Br", "4i", 0, 0, 0.3016], ["Br", "4j", 0.5, 0, 0.0916], ["Cl", "2c", 0.5, 0.5, 0], ["Cl", "4j", 0.5, 0, 0.4057]], "relaxed_in": "r²SCAN+rVV10", "starting_structure": "a calculated one from the Alexandria database"}, "ground_state": {"method": "r²SCAN+rVV10", "program": "our DFT code", "energy_above_hull_meV_per_atom": 16, "magnetic_order": "none"}, "notes_on_the_results": {"notes": ["Part of Sn 5p lies far down, among the s bands, which pull its lower mark down to −16.1 eV, and can pull its centre too, which comes out at −6.39 eV, so neither is given as a value.", "The highest energy at which Cs 5p holds most of the states is −8.98 eV, and the next band begins 0.05 eV above that.", "The remaining notes are on the crystal's structure and ground state.", "The crystal's relaxation began in space group Imm2 with 12 atoms in the primitive cell, and ended within 0.03 Å of the higher symmetry of space group Immm.", "At its size, the gap in r²SCAN+rVV10 is typically 20 to 40% too narrow, by our tests, and can be under half the real one."]}, "run_times": {"this_property": ["Our DFT code, r²SCAN+rVV10 single point with density of states (12 atoms, 5×5×5 k-mesh, 10×10×10 k-mesh for the density of states): 2.4 min on 16 vCPUs (Intel Xeon)."]}}